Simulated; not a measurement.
{"formula": "ScInTeSe", "space_group": "R3m", "property": "effective masses", "method": {"name": "r²SCAN+rVV10 without spin–orbit coupling or phonons, as the bare bands' conductivity masses, averaged over each edge's carriers at 300 K", "program": "The DFT code and BoltzTraP2 26.3.1", "known_error": "Our tests don't cover masses that fail their checks, or that are from a gap under 0.1 eV."}, "caution": "Some of these results are doubtful; see the notes after them.", "values": {"electron_mass_mₑ": null, "hole_mass_mₑ": null}, "structure": {"cell": {"a": 4.019, "c": 23.873}, "sites": [["Sc", "3a", 0, 0, 0], ["In", "3a", 0, 0, 0.1735], ["Te", "3a", 0, 0, 0.4093], ["Se", "3a", 0, 0, 0.6083]], "relaxed_in": "r²SCAN+rVV10", "starting_structure": "a calculated one from the Alexandria database"}, "ground_state": {"method": "r²SCAN+rVV10", "program": "dft", "energy_above_hull_meV_per_atom": 78, "magnetic_order": "none"}, "notes_on_the_results": {"notes": ["Carrier masses, by BoltzTraP2 on the DFT code's bands in r²SCAN+rVV10 without spin–orbit coupling, whose gap is 0.06 eV. They are averaged over the carriers in all of a band edge's valleys at 300 K, with one relaxation time. Below, k is in the reciprocal axes of the conventional cell. The figures in these notes are only a guide, and aren't given as values.", "Electrons, whose edge lies at the zone-boundary point k = (0, 0.5, 1): 0.64 mₑ in the ab plane and 0.81 along c, with a harmonic mean of 0.69. Their density-of-states mass, with all bands and valleys, is 2.64 mₑ. At the edge's own wavevector, the next band lies 0.87 eV higher. Among the states within 0.1 eV of the edge, that vertical distance falls to about 0.75 eV.", "Holes, whose edge lies at the zone-boundary point k = (0, 0, 1.5): 0.43 mₑ in the ab plane and 0.12 along c, with a harmonic mean of 0.23. Their density-of-states mass, with all bands and valleys, is 0.27 mₑ. At the edge's own wavevector, the next band lies 0.86 eV lower. Among the states within 0.1 eV of the edge, that vertical distance falls to about 0.76 eV.", "With a gap under 0.1 eV the masses are unsure, since a slight error in the levels could close it, or change a light mass greatly.", "The remaining notes are on the crystal's structure and ground state.", "In r²SCAN+rVV10, a gap as narrow as this crystal's is often half the real one, or less.", "Spin–orbit coupling takes the ground state's density of states at the Fermi level from 0.00 to 0.03 per eV per atom."]}, "run_times": {"this_property": ["r²SCAN+rVV10 single point with band energies, 4 runs (4 atoms, 400 k-points): from 9 s (bands at 58 k-points) to 17 s (bands at 256 k-points) on 4 vCPUs (AMD EPYC), summing to 55 s.", "r²SCAN+rVV10 single point with band energies, 2 runs (4 atoms, 400 k-points, bands at 320 k-points): 6 to 9 s each on 16 vCPUs (AMD EPYC).", "BoltzTraP2, band interpolation and Boltzmann transport (4 atoms, 2 bands, 605 irreducible k-points): 34 s on 4 vCPUs (AMD EPYC).", "Together these used 9.9 vCPU-minutes."]}}